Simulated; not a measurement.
{"formula": "P4O9", "space_group": "R-3c", "property": "orbital make-up of the electronic states", "method": {"name": "r²SCAN+rVV10, with Löwdin's projections of the states", "program": "our DFT code", "known_error": "In our tests on 61 crystals, our DFT code and VASP agreed within 0.05 eV on a centre and 1 point on a share nine times in ten, but another choice of orbitals often changes a share by 10 to 60% of itself, and typically moves a centre by 0.1 eV, or by 0.3 for an early metal's d and 0.7 for a metal's p."}, "notes": ["Our DFT code projects the states on free atoms' orbitals, made orthogonal by Löwdin's method, and our own script averages over energy, so counts and shares are approximate.", "A shell's centre is the mean energy of the middle 80% of its filled states, over all its element's atoms, and its marks are the means around their 10% and 90% points. Its count includes its share of the bonds, so a formally empty shell has one too.", "Energies are from the valence-band top, and states are counted down to −12 eV. A shell may have gaps between its marks, so its centre is a mean and needn't be a level. Weight in a distant band can pull a mark far out, and the centre too.", "The shares of the highest filled and the lowest empty state are means over any states that are degenerate with them. Those within 0.3 eV can differ, since a flatter band nearby can outweigh that state.", "The remaining notes are on the crystal's structure and ground state.", "In a crystal of molecules, the gap in r²SCAN+rVV10 was typically 35 to 45% narrower than by G₀W₀ in our tests."], "caution": "Some of these results are doubtful; see the notes after them.", "structure": {"cell": {"a": 9.487, "c": 24.557}, "sites": [["P", "12c", 0, 0, 0.0738], ["P", "36f", 0.059, 0.1934, 0.1718], ["O", "36f", 0.017, 0.4357, 0.6387], ["O", "36f", 0.0513, 0.1703, 0.8088], ["O", "36f", 0.0507, 0.1725, 0.1083]], "relaxed_in": "r²SCAN+rVV10", "starting_structure": "a calculated one from the Materials Project"}, "values": {"filled_shells": {"P 3p": {"electrons_per_atom": 1.3, "centre_eV": -5.69, "lower_mark_eV": -10.1, "upper_mark_eV": -0.8}, "O 2p": {"electrons_per_atom": 4.9, "centre_eV": -3.77, "lower_mark_eV": -9.0, "upper_mark_eV": -1.2}}, "shares_within_0.3_eV_of_the_valence_band_top_percent": {"P 3p": 31, "O 2p": 30, "the rest": 40}, "shares_within_0.3_eV_of_the_conduction_band_bottom_percent": {"P 3p": 59, "O 2p": 10, "the rest": 31}, "shares_of_the_highest_filled_state_percent": {"P 3p": 33, "O 2p": 29, "the rest": 38}, "shares_of_the_lowest_empty_state_percent": {"P 3p": 55, "O 2p": 9, "the rest": 35}}, "ground_state": {"method": "r²SCAN+rVV10", "program": "our DFT code", "energy_above_hull_meV_per_atom": 48, "magnetic_order": "none"}, "notes_on_the_results": {"notes": ["What a shell has below the lowest energy that is counted, as in the 2s bands of N, O and F, is left out, so its count can be short. That limit may run through a band here, so the marks and centres of P 3p may depend on it.", "The rest of the states lies in shells that aren't named, such as most elements' outer s, or in no orbital, as between the atoms. At the valence-band top it is so large that the named shells are a poor description."]}, "run_times": {"this_property": ["Our DFT code, r²SCAN+rVV10 single point with density of states (52 atoms, 4×4×4 k-mesh, 7×7×7 k-mesh for the density of states): 40 s on 16 vCPUs (AMD EPYC)."]}}